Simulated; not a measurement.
{"series": "Ions by the loss of nPr from Si(nPr)X2, in the gas", "what_changes": "the ligand X", "about": "These values are gathered from the members' own records, and the series may have further members that aren't given here. A pair of members is compared in the methods that have both. The methods disagree on it if two put it in opposite orders, each by more than any stated margin, and it's otherwise too close to tell if one is within that margin. Signs are counted likewise. A percentage is null where the mean size is within the margin. Agreement between methods doesn't show that they're right.", "quantities": [{"quantity": "the threshold at 0 K of dissociative attachment, with the electron on what is lost, in eV", "methods_and_checks": ["A threshold is the least energy that an electron has to bring for the parts at rest, with no barrier or resonance calculated, and a negative one means that the step gives out energy. Single points in PySCF, in a triple-zeta basis with diffuse functions (quadruple zeta for CCSD(T)), on ωB97X-D3(BJ) structures, with a shared spin–orbit shift and, unless the value is vertical, zero-point energy. A member may never have been made. Each ion has the lowest form that any start reached. Other isomers weren't searched for, and may lie lower. Thresholds of attachment aren't checked against measurements."], "members": [{"member": "e⁻ + SiH2(nPr) → SiH2 + nPr⁻ (X = H)", "ωB97M-V": 2.57, "PBE0-D3(BJ)": 2.93, "r²SCAN-D4": 2.95, "B2GP-PLYP-D3(BJ)": 2.77, "CCSD(T)": 2.62}, {"member": "e⁻ + SiMe2(nPr) → SiMe2 + nPr⁻ (X = Me)", "ωB97M-V": 2.47, "PBE0-D3(BJ)": 2.83, "r²SCAN-D4": 2.82, "B2GP-PLYP-D3(BJ)": 2.67, "CCSD(T)": 2.53}, {"member": "e⁻ + Si(nPr)F2 → SiF2 + nPr⁻ (X = F)", "ωB97M-V": 1.54, "PBE0-D3(BJ)": 1.95, "r²SCAN-D4": 1.97, "B2GP-PLYP-D3(BJ)": 1.78, "CCSD(T)": 1.63}, {"member": "e⁻ + Si(nPr)Cl2 → SiCl2 + nPr⁻ (X = Cl)", "ωB97M-V": 1.85, "PBE0-D3(BJ)": 2.21, "r²SCAN-D4": 2.2, "B2GP-PLYP-D3(BJ)": 2.07, "CCSD(T)": 1.93}, {"member": "e⁻ + Si(nPr)(OMe)2 → Si(OMe)2 + nPr⁻ (X = OMe, methoxo)", "ωB97M-V": 1.48, "PBE0-D3(BJ)": 1.83, "r²SCAN-D4": 1.84, "B2GP-PLYP-D3(BJ)": 1.67, "CCSD(T)": 1.56}], "agreement": {"margin": 0.05, "all methods": {"on_each_member's_sign": {"agree": 5, "disagree": 0}, "on_each_pair's_order": {"agree": 10, "disagree": 0}}, "PBE0-D3(BJ) against ωB97M-V": {"on_each_member's_sign": {"agree": 5, "disagree": 0}, "on_each_pair's_order": {"agree": 10, "disagree": 0}, "mean_difference": 0.368, "mean_absolute_difference_as_percent_of_the_mean_size": 18.6, "mean_absolute_difference_in_changes_between_members_as_percent_of_their_mean_size": 3.9}, "r²SCAN-D4 against ωB97M-V": {"on_each_member's_sign": {"agree": 5, "disagree": 0}, "on_each_pair's_order": {"agree": 10, "disagree": 0}, "mean_difference": 0.374, "mean_absolute_difference_as_percent_of_the_mean_size": 18.9, "mean_absolute_difference_in_changes_between_members_as_percent_of_their_mean_size": 6.1}, "B2GP-PLYP-D3(BJ) against ωB97M-V": {"on_each_member's_sign": {"agree": 5, "disagree": 0}, "on_each_pair's_order": {"agree": 10, "disagree": 0}, "mean_difference": 0.21, "mean_absolute_difference_as_percent_of_the_mean_size": 10.6, "mean_absolute_difference_in_changes_between_members_as_percent_of_their_mean_size": 3.9}, "CCSD(T) against ωB97M-V": {"on_each_member's_sign": {"agree": 5, "disagree": 0}, "on_each_pair's_order": {"agree": 10, "disagree": 0}, "mean_difference": 0.072, "mean_absolute_difference_as_percent_of_the_mean_size": 3.6, "mean_absolute_difference_in_changes_between_members_as_percent_of_their_mean_size": 3.2}}}, {"quantity": "the threshold at 0 K of dissociative ionisation, in eV", "methods_and_checks": ["A threshold is the least energy that an electron has to bring for the parts at rest, with no barrier or resonance calculated, and a negative one means that the step gives out energy. Single points in PySCF, in a triple-zeta basis with diffuse functions (quadruple zeta for CCSD(T)), on ωB97X-D3(BJ) structures, with a shared spin–orbit shift and, unless the value is vertical, zero-point energy. A member may never have been made. Each ion has the lowest form that any start reached. Other isomers weren't searched for, and may lie lower. The check that follows covers only the members that are marked as within it. On 16 measured thresholds of dissociative ionisation (of halomethanes, three hydrides and three carbonyls), ωB97M-V is off by a mean of 0.25 eV (2.1%), which passes the limit of 3% that was set beforehand, as do its trends."], "members": [{"member": "e⁻ + SiH2(nPr) → SiH2⁺ + nPr + 2 e⁻ (X = H)", "ωB97M-V": 11.54, "PBE0-D3(BJ)": 11.68, "r²SCAN-D4": 11.62, "B2GP-PLYP-D3(BJ)": 11.54, "CCSD(T)": 11.7}, {"member": "e⁻ + SiMe2(nPr) → SiMe2⁺ + nPr + 2 e⁻ (X = Me)", "ωB97M-V": 10.14, "PBE0-D3(BJ)": 10.21, "r²SCAN-D4": 10.09, "B2GP-PLYP-D3(BJ)": 10.17, "CCSD(T)": 10.36}, {"member": "e⁻ + Si(nPr)F2 → SiF2⁺ + nPr + 2 e⁻ (X = F)", "ωB97M-V": 12.26, "PBE0-D3(BJ)": 12.38, "r²SCAN-D4": 12.2, "B2GP-PLYP-D3(BJ)": 12.28, "CCSD(T)": 12.38}, {"member": "e⁻ + Si(nPr)Cl2 → SiCl2⁺ + nPr + 2 e⁻ (X = Cl)", "ωB97M-V": 11.4, "PBE0-D3(BJ)": 11.49, "r²SCAN-D4": 11.32, "B2GP-PLYP-D3(BJ)": 11.44, "CCSD(T)": 11.53}, {"member": "e⁻ + Si(nPr)(OMe)2 → Si(OMe)2⁺ + nPr + 2 e⁻ (X = OMe, methoxo)", "ωB97M-V": 10.01, "PBE0-D3(BJ)": 10.07, "r²SCAN-D4": 9.9, "B2GP-PLYP-D3(BJ)": 9.96, "CCSD(T)": 10.14}], "agreement": {"margin": 0.05, "all methods": {"on_each_member's_sign": {"agree": 5, "disagree": 0}, "on_each_pair's_order": {"agree": 10, "disagree": 0}}, "PBE0-D3(BJ) against ωB97M-V": {"on_each_member's_sign": {"agree": 5, "disagree": 0}, "on_each_pair's_order": {"agree": 10, "disagree": 0}, "mean_difference": 0.096, "mean_absolute_difference_as_percent_of_the_mean_size": 0.9, "mean_absolute_difference_in_changes_between_members_as_percent_of_their_mean_size": 3.6}, "r²SCAN-D4 against ωB97M-V": {"on_each_member's_sign": {"agree": 5, "disagree": 0}, "on_each_pair's_order": {"agree": 10, "disagree": 0}, "mean_difference": -0.044, "mean_absolute_difference_as_percent_of_the_mean_size": 0.7, "mean_absolute_difference_in_changes_between_members_as_percent_of_their_mean_size": 6.9}, "B2GP-PLYP-D3(BJ) against ωB97M-V": {"on_each_member's_sign": {"agree": 5, "disagree": 0}, "on_each_pair's_order": {"agree": 10, "disagree": 0}, "mean_difference": 0.008, "mean_absolute_difference_as_percent_of_the_mean_size": 0.3, "mean_absolute_difference_in_changes_between_members_as_percent_of_their_mean_size": 3.6}, "CCSD(T) against ωB97M-V": {"on_each_member's_sign": {"agree": 5, "disagree": 0}, "on_each_pair's_order": {"agree": 10, "disagree": 0}, "mean_difference": 0.152, "mean_absolute_difference_as_percent_of_the_mean_size": 1.4, "mean_absolute_difference_in_changes_between_members_as_percent_of_their_mean_size": 3.9}}}, {"quantity": "the threshold at 0 K of dissociative attachment, with the electron on what remains, in eV", "methods_and_checks": ["A threshold is the least energy that an electron has to bring for the parts at rest, with no barrier or resonance calculated, and a negative one means that the step gives out energy. Single points in PySCF, in a triple-zeta basis with diffuse functions (quadruple zeta for CCSD(T)), on ωB97X-D3(BJ) structures, with a shared spin–orbit shift and, unless the value is vertical, zero-point energy. A member may never have been made. Each ion has the lowest form that any start reached. Other isomers weren't searched for, and may lie lower. Thresholds of attachment aren't checked against measurements."], "members": [{"member": "e⁻ + SiH2(nPr) → SiH2⁻ + nPr (X = H)", "ωB97M-V": 1.52, "PBE0-D3(BJ)": 1.51, "r²SCAN-D4": 1.37, "B2GP-PLYP-D3(BJ)": 1.61, "CCSD(T)": 1.53}, {"member": "e⁻ + SiMe2(nPr) → SiMe2⁻ + nPr (X = Me)", "ωB97M-V": 2.07, "PBE0-D3(BJ)": 2.09, "r²SCAN-D4": 1.95, "B2GP-PLYP-D3(BJ)": 2.12, "CCSD(T)": 2.06}, {"member": "e⁻ + Si(nPr)F2 → SiF2⁻ + nPr (X = F)", "ωB97M-V": 1.26, "PBE0-D3(BJ)": 1.31, "r²SCAN-D4": 1.26, "B2GP-PLYP-D3(BJ)": 1.37, "CCSD(T)": 1.36}, {"member": "e⁻ + Si(nPr)Cl2 → SiCl2⁻ + nPr (X = Cl)", "ωB97M-V": 0.7, "PBE0-D3(BJ)": 0.73, "r²SCAN-D4": 0.64, "B2GP-PLYP-D3(BJ)": 0.77, "CCSD(T)": 0.75}], "agreement": {"margin": 0.05, "all methods": {"on_each_member's_sign": {"agree": 4, "disagree": 0}, "on_each_pair's_order": {"agree": 6, "disagree": 0}}, "PBE0-D3(BJ) against ωB97M-V": {"on_each_member's_sign": {"agree": 4, "disagree": 0}, "on_each_pair's_order": {"agree": 6, "disagree": 0}, "mean_difference": 0.0225, "mean_absolute_difference_as_percent_of_the_mean_size": 2.0, "mean_absolute_difference_in_changes_between_members_as_percent_of_their_mean_size": 4.3}, "r²SCAN-D4 against ωB97M-V": {"on_each_member's_sign": {"agree": 4, "disagree": 0}, "on_each_pair's_order": {"agree": 6, "disagree": 0}, "mean_difference": -0.0825, "mean_absolute_difference_as_percent_of_the_mean_size": 5.9, "mean_absolute_difference_in_changes_between_members_as_percent_of_their_mean_size": 11.7}, "B2GP-PLYP-D3(BJ) against ωB97M-V": {"on_each_member's_sign": {"agree": 4, "disagree": 0}, "on_each_pair's_order": {"agree": 6, "disagree": 0}, "mean_difference": 0.08, "mean_absolute_difference_as_percent_of_the_mean_size": 5.8, "mean_absolute_difference_in_changes_between_members_as_percent_of_their_mean_size": 4.6}, "CCSD(T) against ωB97M-V": {"on_each_member's_sign": {"agree": 4, "disagree": 0}, "on_each_pair's_order": {"agree": 6, "disagree": 0}, "mean_difference": 0.0375, "mean_absolute_difference_as_percent_of_the_mean_size": 3.1, "mean_absolute_difference_in_changes_between_members_as_percent_of_their_mean_size": 8.5}}}]}